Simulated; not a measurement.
{"formula": "Ag2Te2Se3", "space_group": "P-1", "property": "relaxed structure and formation energy", "method": {"name": "r²SCAN+rVV10", "program": "dft"}, "notes": ["DFT took every step of the relaxation. No distortion of lower symmetry was looked for, except any that an order of spins or orbitals brings, so the crystal may be unstable against one.", "The values with spin–orbit coupling rest on a further run, with no atom moved. All the others leave it out.", "The hull is built from a list of measured and predicted phases of these elements, in the same method. Most of those were relaxed by a learned potential and then loosely by DFT, which in a few left the potential's cell as it was.", "In our tests the cohesive energies of 22 transition metals missed by 0.4 eV per atom on average, and a compound carries its elements' errors in proportion.", "The states at the Fermi level are averaged over about 0.1 eV.", "A label such as Se1 counts that element's sites, in the structure's order.", "The formation energy is relative to fcc Ag, trigonal Te and trigonal Se.", "Our list of phases has no other structure of this formula, so none was compared."], "caution": "Some of these results are doubtful; see the notes after them.", "structure": {"cell": {"a": 3.856, "b": 6.273, "c": 8.109, "alpha": 71.76, "beta": 89.69, "gamma": 72.98}, "sites": [["Ag", "2i", 0.1299, 0.7813, 0.337], ["Te", "2i", 0.4031, 0.2099, 0.1879], ["Se", "1a", 0, 0, 0], ["Se", "2i", 0.2062, 0.5792, 0.6665]], "relaxed_in": "r²SCAN+rVV10", "before_relaxation": {"source": "a calculated one from the Alexandria database", "space_group": "P-1", "cell": {"a": 3.881, "b": 6.348, "c": 8.264, "alpha": 72.84, "beta": 88.87, "gamma": 73.85}, "sites": [["Ag", "2i", 0.13, 0.7752, 0.3323], ["Te", "2i", 0.4011, 0.1984, 0.1932], ["Se", "1a", 0, 0, 0], ["Se", "2i", 0.1975, 0.5891, 0.6591]]}}, "values": {"formation_energy_eV_per_atom": 0.025, "energy_above_hull_meV_per_atom": 93, "cohesive_energy_eV_per_atom": 2.75, "band_gap_eV": 0.0, "states_at_fermi_level_per_eV_per_atom": 0.34, "unenhanced_sommerfeld_coefficient_mJ_per_K2_per_mol_of_atoms": 0.8, "density_g_per_cm3": 6.63, "volume_Å3_per_atom": 25.33, "magnetic_order": "none", "formation_energy_with_spin_orbit_eV_per_atom": 0.024, "band_gap_with_spin_orbit_eV": 0.0, "states_at_fermi_level_with_spin_orbit_per_eV_per_atom": 0.33, "dimensions_of_bonding": 3, "is_polar": false, "nearest_neighbours_Å": {"Ag–Se": 2.55, "Te–Se": 2.75}, "neighbours": {"Ag": "4 Se at 2.55 to 2.92 Å and 2 Te at 3.07 and 3.18 Å", "Te": "4 Se at 2.75 to 2.99 Å and 2 Ag at 3.07 and 3.18 Å", "Se1": "2 Ag at 2.62 Å (180° apart) and 4 Te (2 at 2.97 and 2 at 2.99 Å)", "Se2": "3 Ag (1 at 2.55, 1 at 2.88 and 1 at 2.92 Å) and 2 Te at 2.75 and 2.79 Å"}, "shortest_distances_of_other_pairs_Å": {"Ag–Ag": 3.86}, "lowest_mixture_of_other_formulas": [{"formula": "Te2Se", "space_group": "C2", "share_of_atoms": 0.429, "formation_energy_eV_per_atom": -0.019, "structure_is_from": "our own calculations"}, {"formula": "AgSe2", "space_group": "Pa-3", "share_of_atoms": 0.286, "formation_energy_eV_per_atom": -0.088, "structure_is_by_analogy": true}, {"formula": "Ag2Se", "space_group": "P2_12_12_1", "share_of_atoms": 0.286, "formation_energy_eV_per_atom": -0.125, "structure_is_from": "the Materials Project"}], "energy_above_that_mixture_meV_per_atom": 93, "lower_form_from_a_second_start": {"space_group": "P-1", "cell": {"a": 4.116, "b": 6.033, "c": 8.003, "alpha": 72.05, "beta": 83.07, "gamma": 75.44}, "sites": [["Ag", "2i", 0.1278, 0.7674, 0.3309], ["Te", "2i", 0.348, 0.2081, 0.1844], ["Se", "1a", 0, 0, 0], ["Se", "2i", 0.1882, 0.5806, 0.665]]}}, "notes_on_the_results": {"notes": ["Through its 4 Se, Ag shares edges with 2 Ag and 1 Te, and corners with 3 Ag (Ag–Se–Ag 83 to 180°) and 8 Te. Through its 4 Se, Te shares edges with 1 Ag and 3 Te, and corners with 8 Ag and 2 Te (Te–Se–Te 180°).", "Started from a learned potential's guess instead, DFT relaxes the crystal into another form, with space group P-1 and 26.11 Å³ per atom, which is 5 meV per atom lower, and which the energy above the hull doesn't count.", "Neighbours in that form: Ag has 4 Se (3 at 2.58 to 2.72 and 1 at 3.06 Å) and 3 Te (1 at 2.88, 1 at 3.67 and 1 at 3.77 Å) [1 more Se at 3.83 Å]. Te has 4 Se (1 at 2.62, 1 at 2.89 and 2 at 3.07 Å) and 3 Ag (1 at 2.88, 1 at 3.67 and 1 at 3.77 Å). Se1 has 2 Ag at 2.63 Å and 4 Te (2 at 2.89 and 2 at 3.07 Å). Se2 has 3 Ag (1 at 2.58, 1 at 2.72 and 1 at 3.06 Å) and 2 Te at 2.62 and 3.07 Å. The shortest Ag–Ag distance is 3.80 Å.", "The other values and the later notes are of the crystal, and not of that form.", "No lower state came from starting with parallel spins."], "on_the_method": {"known_error": "On compounds with a large volume per atom in our tests, it missed measured formation enthalpies by 0.06 eV per atom and volumes by 1.7% on average. Its competing phases and elements may have used any of our builds. Put on one zero, their energies agreed within 0.13 meV per atom in nine of ten, but about one magnetic run in fifty ended in another state."}}, "run_times": {"relaxation_and_ground_state": ["The learned potential PET-MAD, first guess at the structure, which DFT may not use (7 atoms): 13 s on 4 vCPUs (AMD EPYC).", "r²SCAN+rVV10 single point, 2 runs (7 atoms, 64 k-points, spin-polarised): 19 to 20 s each on 4 vCPUs (AMD EPYC).", "r²SCAN+rVV10 single point, 8 runs (7 atoms): from 5 s (200 k-points, light settings) to 18 s (528 k-points) on 16 vCPUs (AMD EPYC), summing to 93 s.", "r²SCAN+rVV10 relaxation, 3 runs (7 atoms): from 14 s (105 k-points, 8 steps) to 41 s (240 k-points, 12 steps) on 16 vCPUs (AMD EPYC), summing to 82 s.", "r²SCAN+rVV10 single point with band energies (7 atoms, 288 k-points, bands at 742 k-points): 21 s on 16 vCPUs (AMD EPYC).", "r²SCAN+rVV10 single point with density of states (7 atoms, 120 k-points, 960-point k-mesh for the density of states): 12 s on 16 vCPUs (AMD EPYC).", "r²SCAN+rVV10+SOC single point with density of states (7 atoms, 120 k-points, 960-point k-mesh for the density of states): 55 s on 16 vCPUs (AMD EPYC).", "Together these used 74 vCPU-minutes."]}}